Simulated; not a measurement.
{"formula": "Na5H7Se4O18", "space_group": "P-1", "property": "effective masses", "method": {"name": "r²SCAN without spin–orbit coupling or phonons, as the bare bands' conductivity masses, averaged over each edge's carriers at 300 K", "program": "The DFT code and BoltzTraP2 26.3.1", "known_error": "We have no test on bands as narrow as its holes', whose masses depend strongly on the functional, and whose real carriers often hop as small polarons, while in our tests the electrons' masses of 12 semiconductors were 8% off HSE06's."}, "notes": ["A carrier's mass is the harmonic mean over directions.", "The distance to the next band is the least at one k-point, among the states within 0.1 eV of the edge.", "Values are capped at 50 mₑ. A heavier mass is only rough, and the interpolation's noise can make it far too light.", "Coordinates of k are in the reciprocal axes of the conventional cell.", "The remaining notes are on the crystal's structure and ground state.", "The gap in r²SCAN is typically 20 to 30% too narrow, by our tests."], "structure": {"cell": {"a": 5.935, "b": 7.256, "c": 9.869, "alpha": 102.67, "beta": 98.87, "gamma": 100.46}, "sites": [["Na", "1a", 0, 0, 0], ["Na", "2i", 0.1325, 0.169, 0.397], ["Na", "2i", 0.3433, 0.2588, 0.8053], ["H", "1f", 0.5, 0, 0.5], ["H", "2i", -0.0482, 0.3278, 0.9175], ["H", "2i", 0.1478, 0.395, 0.0542], ["H", "2i", 0.2803, 0.5546, 0.6201], ["Se", "2i", 0.2493, 0.6885, 0.3724], ["Se", "2i", 0.413, 0.7976, 0.825], ["O", "2i", 0.0528, 0.8178, 0.3962], ["O", "2i", 0.0951, 0.3, 0.9631], ["O", "2i", 0.2194, 0.915, 0.7725], ["O", "2i", 0.2264, 0.5124, 0.4514], ["O", "2i", 0.2575, 0.6094, 0.2055], ["O", "2i", 0.3074, 0.5585, 0.7242], ["O", "2i", 0.3307, 0.1253, 0.2073], ["O", "2i", 0.4147, 0.7753, 0.9842], ["O", "2i", 0.4842, 0.1616, 0.5552]], "relaxed_in": "r²SCAN", "starting_structure": "a measured one from the Crystallography Open Database"}, "values": {"electron_mass_mₑ": 0.61, "electron_masses_by_direction_mₑ": {"at 23° from [1−1−1]": 0.59, "at 15° from [101]": 0.62, "at 16° from [110]": 0.63}, "electron_density_of_states_mass_mₑ": 0.6, "effective_density_of_conduction_states_at_300_K_per_cm3": 1.2e+19, "conduction_bottom_at": "Γ", "distance_to_the_next_conduction_band_eV": 1.04, "hole_mass_mₑ": 12, "hole_masses_by_direction_mₑ": {"along a": 4.2, "at 22° from [01−1]": "over 50", "at 16° from [011]": "over 50"}, "hole_density_of_states_mass_mₑ": 14, "effective_density_of_valence_states_at_300_K_per_cm3": 1.3e+21, "valence_top_at": "zone-boundary point k = (0, 0, 0.5)", "distance_to_the_next_valence_band_eV": 0.0}, "ground_state": {"method": "r²SCAN", "program": "dft", "energy_above_hull_meV_per_atom": 0, "magnetic_order": "none"}, "notes_on_the_results": {"notes": ["The valence band comes within 0.02 eV of its top at Γ too.", "Holes, whose edge lies at the zone-boundary point k = (0, 0, 0.5): 4.23 mₑ along a, 90 at 22° from [01−1] and 280 at 16° from [011], with a harmonic mean of 11.9. Their band comes within 0.02 eV of that edge at Γ, where the gap counts as direct. Their density-of-states mass, with all bands and valleys, is 13.8 mₑ. At the edge's own wavevector, the next band lies 0.03 eV lower. Among the states within 0.1 eV of the edge, that vertical distance falls to zero."]}, "run_times": {"this_property": ["r²SCAN single point with band energies, 5 runs (34 atoms, 30 k-points): from 14 s (bands at 71 k-points) to 47 s (bands at 229 k-points) on 16 vCPUs (AMD EPYC), summing to 2.6 min.", "BoltzTraP2, band interpolation and Boltzmann transport (34 atoms, 9 bands, 485 irreducible k-points): 7 s on 4 vCPUs (Intel Xeon).", "Together these used 42 vCPU-minutes."]}}